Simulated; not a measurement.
{"formula": "Ba6Co5O15", "space_group": "P1", "property": "electric field gradients and quadrupole couplings", "method": {"name": "r²SCAN+U (U = 2.3 eV on Co)", "program": "dft", "known_error": "In our tests on 74 crystals, none a known magnet or with a U, 83 quadrupole couplings lay typically 10% from the measured ones, but small ones can be far off, and in four salts with nearly degenerate d orbitals Fe's Mössbauer splittings were mostly 1.6 to 3 times too large."}, "notes": ["The gradients are for atoms at rest. Vzz is the tensor's principal value of largest size. A coupling is the size of eQVzz/h, for the isotope's tabulated quadrupole moment Q (Stone, IAEA, INDC(NDS)-0833, 2021). A site's number counts its element's sites in the structure's order.", "The gradients are those of the magnetic state, whose order, uneven filling of the orbitals or slight distortion can give a site a gradient or an asymmetry that the structure's symmetry forbids. Where it makes a site's atoms differ, the largest is given. An NQR line leaves out the hyperfine field of that order, which would split it.", "The remaining notes are on the crystal's structure and ground state.", "In our tests on oxides, the gap in r²SCAN with a U missed measured ones by 0.5 eV on average, and was about as often too wide as too narrow.", "r²SCAN+U can choose the wrong magnetic order, or give one to a crystal that really has none.", "With a U, an order of the d orbitals can distort a crystal far more than it really does."], "caution": "Some of these results are doubtful; see the notes after them.", "values": {"sites": {"Ba1": {"Vzz_1e21_V_per_m2": 13.5, "asymmetry": 0.71, "isotope": "137Ba", "quadrupole_coupling_size_MHz": 77.0, "highest_NQR_line_MHz": 41.6}, "Ba2": {"Vzz_1e21_V_per_m2": 9.55, "asymmetry": 0.54, "isotope": "137Ba", "quadrupole_coupling_size_MHz": 54.5, "highest_NQR_line_MHz": 28.6}, "Ba3": {"Vzz_1e21_V_per_m2": 13.0, "asymmetry": 0.67, "isotope": "137Ba", "quadrupole_coupling_size_MHz": 74.0, "highest_NQR_line_MHz": 39.6}, "Ba4": {"Vzz_1e21_V_per_m2": 8.65, "asymmetry": 0.4, "isotope": "137Ba", "quadrupole_coupling_size_MHz": 49.3, "highest_NQR_line_MHz": 25.3}, "Ba5": {"Vzz_1e21_V_per_m2": 12.8, "asymmetry": 0.9, "isotope": "137Ba", "quadrupole_coupling_size_MHz": 73.2, "highest_NQR_line_MHz": 41.2}, "Ba6": {"Vzz_1e21_V_per_m2": 6.84, "asymmetry": 0.43, "isotope": "137Ba", "quadrupole_coupling_size_MHz": 39.0, "highest_NQR_line_MHz": 20.1}, "Co1": {"Vzz_1e21_V_per_m2": -14.2, "asymmetry": 0.28, "Vzz_axis": "at 77° to its shortest bond (to O)", "isotope": "59Co", "quadrupole_coupling_size_MHz": 144, "highest_NQR_line_MHz": 30.7}, "Co2": {"Vzz_1e21_V_per_m2": -14.5, "asymmetry": 0.2, "Vzz_axis": "at 72° to its shortest bond (to O)", "isotope": "59Co", "quadrupole_coupling_size_MHz": 147, "highest_NQR_line_MHz": 31.4}, "Co3": {"Vzz_1e21_V_per_m2": 11.6, "asymmetry": 0.11, "Vzz_axis": "at 39° to its shortest bond (to O)", "isotope": "59Co", "quadrupole_coupling_size_MHz": 118, "highest_NQR_line_MHz": 25.3}, "Co4": {"Vzz_1e21_V_per_m2": -14.1, "asymmetry": 0.28, "Vzz_axis": "at 75° to its shortest bond (to O)", "isotope": "59Co", "quadrupole_coupling_size_MHz": 144, "highest_NQR_line_MHz": 30.5}, "Co5": {"Vzz_1e21_V_per_m2": -0.29, "asymmetry": 0.73, "Vzz_axis": "at 59° to its shortest bond (to O)", "isotope": "59Co", "quadrupole_coupling_size_MHz": 2.99, "highest_NQR_line_MHz": 0.604}, "O1": {"Vzz_1e21_V_per_m2": -7.18, "asymmetry": 0.72, "isotope": "17O", "quadrupole_coupling_size_MHz": 4.45, "highest_NQR_line_MHz": 1.23}, "O2": {"Vzz_1e21_V_per_m2": -8.79, "asymmetry": 0.03, "isotope": "17O", "quadrupole_coupling_size_MHz": 5.44, "highest_NQR_line_MHz": 1.63}, "O3": {"Vzz_1e21_V_per_m2": -9.22, "asymmetry": 0.5, "isotope": "17O", "quadrupole_coupling_size_MHz": 5.71, "highest_NQR_line_MHz": 1.64}, "O4": {"Vzz_1e21_V_per_m2": -8.18, "asymmetry": 0.14, "isotope": "17O", "quadrupole_coupling_size_MHz": 5.06, "highest_NQR_line_MHz": 1.51}, "O5": {"Vzz_1e21_V_per_m2": 9.17, "asymmetry": 0.62, "isotope": "17O", "quadrupole_coupling_size_MHz": 5.68, "highest_NQR_line_MHz": 1.6}, "O6": {"Vzz_1e21_V_per_m2": -8.68, "asymmetry": 0.08, "isotope": "17O", "quadrupole_coupling_size_MHz": 5.37, "highest_NQR_line_MHz": 1.61}, "O7": {"Vzz_1e21_V_per_m2": -7.72, "asymmetry": 0.96, "isotope": "17O", "quadrupole_coupling_size_MHz": 4.78, "highest_NQR_line_MHz": 1.27}, "O8": {"Vzz_1e21_V_per_m2": -7.13, "asymmetry": 0.91, "isotope": "17O", "quadrupole_coupling_size_MHz": 4.42, "highest_NQR_line_MHz": 1.19}, "O9": {"Vzz_1e21_V_per_m2": 8.97, "asymmetry": 0.57, "isotope": "17O", "quadrupole_coupling_size_MHz": 5.56, "highest_NQR_line_MHz": 1.58}, "O10": {"Vzz_1e21_V_per_m2": 8.53, "asymmetry": 0.66, "isotope": "17O", "quadrupole_coupling_size_MHz": 5.28, "highest_NQR_line_MHz": 1.48}, "O11": {"Vzz_1e21_V_per_m2": -7.99, "asymmetry": 0.54, "isotope": "17O", "quadrupole_coupling_size_MHz": 4.95, "highest_NQR_line_MHz": 1.41}, "O12": {"Vzz_1e21_V_per_m2": 8.42, "asymmetry": 0.81, "isotope": "17O", "quadrupole_coupling_size_MHz": 5.21, "highest_NQR_line_MHz": 1.42}, "O13": {"Vzz_1e21_V_per_m2": -7.86, "asymmetry": 0.47, "isotope": "17O", "quadrupole_coupling_size_MHz": 4.86, "highest_NQR_line_MHz": 1.4}, "O14": {"Vzz_1e21_V_per_m2": -7.81, "asymmetry": 0.74, "isotope": "17O", "quadrupole_coupling_size_MHz": 4.83, "highest_NQR_line_MHz": 1.33}, "O15": {"Vzz_1e21_V_per_m2": -9.09, "asymmetry": 0.43, "isotope": "17O", "quadrupole_coupling_size_MHz": 5.62, "highest_NQR_line_MHz": 1.63}}}, "structure": {"cell": {"a": 7.148, "b": 7.154, "c": 7.165, "alpha": 88.57, "beta": 88.53, "gamma": 88.76}, "sites": [["Ba", "1a", 0, 0, 0], ["Ba", "1a", 0.1383, 0.5275, 0.828], ["Ba", "1a", 0.3252, 0.3468, 0.3227], ["Ba", "1a", 0.5048, 0.8163, 0.1841], ["Ba", "1a", 0.6724, 0.6724, 0.6533], ["Ba", "1a", 0.8539, 0.1763, 0.4682], ["Co", "1a", 0.0972, 0.7712, 0.4217], ["Co", "1a", 0.2932, 0.9701, 0.6183], ["Co", "1a", 0.494, 0.1763, 0.8335], ["Co", "1a", 0.7093, 0.3776, 0.0349], ["Co", "1a", 0.906, 0.5767, 0.2283], ["O", "1a", 0.0049, 0.5337, 0.4723], ["O", "1a", 0.0444, 0.8758, 0.6607], ["O", "1a", 0.1493, 0.6756, 0.1796], ["O", "1a", 0.1985, 0.0025, 0.3643], ["O", "1a", 0.2399, 0.2092, 0.6886], ["O", "1a", 0.332, 0.7164, 0.5279], ["O", "1a", 0.3769, 0.9314, 0.8645], ["O", "1a", 0.4608, 0.4182, 0.9513], ["O", "1a", 0.5334, 0.0404, 0.5674], ["O", "1a", 0.636, 0.1382, 0.0897], ["O", "1a", 0.6656, 0.4721, 0.2833], ["O", "1a", 0.7547, 0.302, 0.7925], ["O", "1a", 0.7977, 0.6291, 0.9906], ["O", "1a", 0.8598, 0.8204, 0.3293], ["O", "1a", 0.9627, 0.3383, 0.1267]], "relaxed_in": "r²SCAN+U (U = 2.3 eV on Co)", "starting_structure": "a guess, made by putting other elements into another crystal's structure, and relaxing or resizing it with learned potentials"}, "ground_state": {"method": "r²SCAN+U", "program": "dft", "energy_above_hull_meV_per_atom": 0, "magnetic_order": "ferrimagnetic", "kind_of_order_is_decided_in_this_method": false}, "notes_on_the_results": {"notes": ["By Löwdin's projections, Co1's d orbitals hold 7.12 electrons, and dxy + dx²−y² − (dxz + dyz)/2 − dz² is −0.48, with z along the axis of Vzz; Co2's d orbitals hold 7.11 electrons, and dxy + dx²−y² − (dxz + dyz)/2 − dz² is −0.50, with z along the axis of Vzz; Co4's d orbitals hold 7.11 electrons, and dxy + dx²−y² − (dxz + dyz)/2 − dz² is −0.49, with z along the axis of Vzz. These counts move charge from anions to cations, so they compare only between sites with like neighbours, and to about 0.03 electron. A positive imbalance makes Vzz more positive, but uneven p orbitals, which aren't counted, often outweigh it.", "Where the asymmetry is near 1, Vzz's sign and axis say little.", "The remaining notes are on the crystal's structure and ground state.", "The crystal's structure is within 0.1 Å of space group C2.", "The crystal's relaxation began in space group R32 with 26 atoms in the primitive cell, and didn't keep that symmetry.", "The magnetic order is undecided, since the lowest states are too close to rank with confidence.", "The gap depends on the order: in r²SCAN+U and on the same k-points, another state, with opposed spins and no net moment, has a gap that is 0.05 eV wider.", "The electrons with a U may settle in several states, and this is the lowest that a search found in this cell."]}, "run_times": {"this_property": ["r²SCAN+U single point with electric field gradients (26 atoms, 108 k-points, spin-polarised): 3.3 min on 16 vCPUs (AMD EPYC).", "r²SCAN+U single point (26 atoms, 108 k-points, spin-polarised): 5.4 min on 16 vCPUs (Intel Xeon).", "Together these used 2.3 vCPU-hours."]}}